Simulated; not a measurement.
{"formula": "CsRbY2Se4", "space_group": "P-6m2", "property": "effective masses", "method": {"name": "r²SCAN+rVV10 without spin–orbit coupling or phonons, as the bare bands' conductivity masses, averaged over each edge's carriers at 300 K", "program": "The DFT code and BoltzTraP2 26.3.1", "known_error": "In our tests against HSE06 with spin–orbit coupling, r²SCAN's mean masses were 8% off for the electrons of 12 semiconductors and 13% off for the holes of nine, which were mostly too light."}, "notes": ["A carrier's mass is the harmonic mean over directions.", "The distance to the next band is the least at one k-point, among the states within 0.1 eV of the edge.", "Spin–orbit coupling splits a degenerate valence top, and can make the holes' density-of-states mass lighter.", "Values are capped at 50 mₑ. A heavier mass is only rough, and the interpolation's noise can make it far too light.", "The remaining notes are on the crystal's structure and ground state.", "The gap in r²SCAN+rVV10 is typically 20 to 30% too narrow, by our tests."], "structure": {"cell": {"a": 4.204, "c": 16.207}, "sites": [["Cs", "1a", 0, 0, 0], ["Rb", "1d", "1/3", "2/3", 0.5], ["Y", "2i", "2/3", "1/3", 0.2564], ["Se", "2g", 0, 0, 0.3526], ["Se", "2h", "1/3", "2/3", 0.1602]], "relaxed_in": "r²SCAN+rVV10", "starting_structure": "a calculated one from the Open Quantum Materials Database"}, "values": {"electron_mass_mₑ": 0.53, "electron_masses_by_direction_mₑ": {"in the ab plane": 0.49, "along c": 0.64}, "electron_density_of_states_mass_mₑ": 1.3, "effective_density_of_conduction_states_at_300_K_per_cm3": 3.6e+19, "conduction_bottom_at": "M", "distance_to_the_next_conduction_band_eV": 0.24, "hole_mass_mₑ": 0.93, "hole_masses_by_direction_mₑ": {"in the ab plane": 0.62, "along c": "over 50"}, "hole_density_of_states_mass_mₑ": 3.0, "effective_density_of_valence_states_at_300_K_per_cm3": 1.3e+20, "valence_top_at": "A", "distance_to_the_next_valence_band_eV": 0.0}, "ground_state": {"method": "r²SCAN+rVV10", "program": "dft", "energy_above_hull_meV_per_atom": 0, "magnetic_order": "none"}, "notes_on_the_results": {"notes": ["Holes, whose edge lies at A: 0.62 mₑ in the ab plane and over 110 along c, with a harmonic mean of 0.93. Their density-of-states mass, with all bands and valleys, is 3.05 mₑ. Two bands meet at the edge, to within 5 meV."]}, "run_times": {"this_property": ["r²SCAN+rVV10 single point with band energies, 2 runs (8 atoms, 72 k-points): 12 s (bands at 6 k-points) and 24 s (bands at 28 k-points) on 4 vCPUs (Intel Xeon).", "r²SCAN+rVV10 single point with band energies, 4 runs (8 atoms, 72 k-points): from 11 s (bands at 160 k-points) to 25 s (bands at 320 k-points) on 16 vCPUs (Intel Xeon), summing to 68 s.", "BoltzTraP2, band interpolation and Boltzmann transport (8 atoms, 7 bands, 278 irreducible k-points): 20 s on 4 vCPUs (AMD EPYC).", "Together these used 22 vCPU-minutes."]}}